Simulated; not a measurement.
{"formula": "Y4C2BiSb", "space_group": "P-6m2", "property": "plasma frequency and Fermi velocity", "method": {"name": "r²SCAN", "program": "The DFT code and BoltzTraP2 26.3.1", "known_error": "In our tests on 28 metals, its plasma frequencies missed the measured ones by 13% in the median and were mostly too high, most of all in the magnets Fe and FeSn, at 1.7 and 2.6 times the measured."}, "notes": ["BoltzTraP2 interpolated the bands from 3996 irreducible k-points. The sums over the Fermi surface are at 300 K, without spin–orbit coupling. The plasma frequency is Drude's, unscreened. All electrons are taken to have one mean free path λ, which isn't calculated. Correlations that make electrons heavier are left out."], "values": {"plasma_frequency_eV": 4.2, "rms_fermi_velocity_1e5_m_per_s": 7.04, "resistivity_times_mean_free_path_1e-16_ohm_m2": 23.5, "lowest_plasma_frequency_eV": 0.69, "highest_plasma_frequency_eV": 5.12, "resistivity_times_mean_free_path_along_best_axis_1e-16_ohm_m2": 16.1, "resistivity_times_mean_free_path_along_worst_axis_1e-16_ohm_m2": 327}, "structure": {"cell": {"a": 3.696, "c": 15.194}, "sites": [["Y", "2g", 0, 0, 0.3426], ["Y", "2h", "1/3", "2/3", 0.1684], ["C", "2i", "2/3", "1/3", 0.2535], ["Bi", "1a", 0, 0, 0], ["Sb", "1d", "1/3", "2/3", 0.5]], "relaxed_in": "r²SCAN", "starting_structure": "a calculated one from the Open Quantum Materials Database"}, "ground_state": {"method": "r²SCAN", "program": "dft", "energy_above_hull_meV_per_atom": 94, "magnetic_order": "none"}, "notes_on_the_results": {"notes": ["The plasma frequency is 5.12 eV in the ab plane and 0.69 along c, with a root mean square of 4.20. On their own k-mesh, these sums have 0.31 states per eV and atom at the Fermi level.", "The resistivity times λ is 16.1 × 10⁻¹⁶ Ω m² in the ab plane and 327 along c, with a harmonic mean of 23.5."]}, "run_times": {"this_property": ["r²SCAN single point with band energies, 2 runs (8 atoms, 363 k-points): 20 s (bands at 42 k-points) and 29 s (bands at 108 k-points) on 4 vCPUs (AMD EPYC).", "r²SCAN single point with band energies, 10 runs (8 atoms, 363 k-points): from 11 s (bands at 260 k-points) to 47 s (bands at 1,998 k-points) on 16 vCPUs (AMD EPYC), summing to 4.0 min.", "BoltzTraP2, band interpolation and Boltzmann transport, 5 runs (8 atoms): from 7 s (5 bands, 42 irreducible k-points) to 23 s (6 bands, 1,575 irreducible k-points) on 4 vCPUs (AMD EPYC), summing to 54 s.", "BoltzTraP2, band interpolation and Boltzmann transport (8 atoms, 6 bands, 3,996 irreducible k-points): 95 s on 32 vCPUs (AMD EPYC).", "Together these used 2.0 vCPU-hours."]}}